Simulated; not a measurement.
{"formula": "Hf3VTe8", "space_group": "R-3m", "property": "band gap", "method": {"name": "HSE06, without phonons or spin–orbit coupling", "program": "dft", "known_error": "In our tests HSE06 left no gap in two magnets that are measured to have one of about 1 eV or more."}, "notes": ["The calculation keeps the crystal's symmetry, so it could miss a gap that needs orbitals or charges to order, or atoms to pair.", "The remaining notes are on the crystal's structure and ground state.", "r²SCAN+rVV10 can give a metal moments that are too large, or that the real one lacks, and can choose the wrong order."], "caution": "The crystal's structure or ground state is in some doubt; see the notes after the results.", "structure": {"cell": {"a": 7.766, "c": 21.033}, "sites": [["Hf", "9d", 0.5, 0, 0.5], ["V", "3b", 0, 0, 0.5], ["Te", "6c", 0, 0, 0.2521], ["Te", "18h", 0.1623, 0.8377, 0.5828]], "relaxed_in": "r²SCAN+rVV10", "starting_structure": "a calculated one from the Alexandria database"}, "values": {"band_gap_eV": 0.0}, "ground_state": {"method": "r²SCAN+rVV10", "program": "dft", "energy_above_hull_meV_per_atom": 52, "band_gap_eV": 0.0, "band_gap_with_spin_orbit_eV": 0.0, "magnetic_order": "ferromagnetic", "kind_of_order_is_decided_in_this_method": false}, "notes_on_the_results": {"notes": ["Neither spin has a gap at the Fermi level in HSE06.", "The remaining notes are on the crystal's structure and ground state.", "The crystal's relaxation began in space group C2/m with 12 atoms in the primitive cell, and ended within 0.03 Å of the higher symmetry of space group R-3m.", "The magnetic order is undecided, since the lowest states are too close to rank with confidence."]}, "run_times": {"this_property": ["HSE06 single point with band energies (12 atoms, 48 k-points, bands at 8 k-points, spin-polarised): 3.2 min on 16 vCPUs (Intel Xeon).", "HSE06 single point with band energies (12 atoms, 48 k-points, bands at 8 k-points, spin-polarised): 3.7 min on 32 vCPUs (Intel Xeon).", "PBEsol+U single point, 2 runs (12 atoms, 8 k-points, spin-polarised): 16 to 19 s each on 4 vCPUs (Intel Xeon).", "PBEsol+U search for the lowest filling of the orbitals (12 atoms, 8 k-points, spin-polarised, light settings): 41 s on 4 vCPUs (Intel Xeon).", "Together these used 2.9 vCPU-hours."]}}